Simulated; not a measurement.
{"material": "I4/mmm Y₂BiO₂(101) on P-62m Pd₂Si(11-21)", "family": "joints between two conductors", "design": {"substrate": "Pd2Si", "film": "Y2BiO2", "fit": 1}, "method": "One abrupt interface between two stoichiometric slabs in vacuum, at 0 K, with the film strained to the substrate. Indices are on the axes of each space group's standard setting. Each crystal was relaxed beforehand in r²SCAN+rVV10 in VASP. The learned potential PET-MAD ranked its faces and endings, and with D3 chose the arrangement, and but for magnetic metals and some other magnets set the film's thinning and inner displacements and each slab's far face, which DFT holds as they are. r²SCAN+rVV10 in our DFT code (PAW, 480 eV, dipole correction) relaxed up to 6 Å on each side of the interface, and the same atoms of each slab alone, for up to three pairs of endings. The values are those of the pair with the highest work of separation less the cost of its two cuts, which is the potential's less what the bare slabs gain in DFT.", "check_against_measurements": {"summary": "The works were compared with published values for 30 pairs. The 6 pairs of solid elements, whose values rest on estimated surface energies, were 0.27 J/m² off (root mean square), but the 24 of a metal on a carbide, nitride or boride, mostly measured as liquid drops and then raised by 28% (the median by which the solid metals' calculated surface energies exceed their liquids' measured surface tensions), were 1.3 J/m² too high on average, and their differences hardly beat predicting none (1.15 against 1.26 J/m²). The work functions of 41 faces, nearly all of elements, were 0.31 eV off, and 0.11 eV too low on average. Works between other compounds, and the distance, are unchecked. About a fifth of the library was added after this comparison: most of its magnets, ordered alloys and semimetals, every crystal of over 24 atoms, and those with Pr, Nd or a noble gas.", "properties": {"work of separation": {"bar": "missed, with an error in a change of 1.18 J/m², against a bar of 0.45 and 1.44 for predicting no change", "least_change_taken_as_resolved": "1.45 J/m²"}, "contact potential": {"bar": "missed, with an error in a change of 0.41 eV, against a bar of 0.30 and 0.82 for predicting no change", "least_change_taken_as_resolved": "0.45 eV"}}}, "warnings": ["Nothing tests how far the two crystals would react in time, or whether this interface could be grown. Other faces, endings or oxygen contents can give very different values."], "substrate": {"formula": "Pd2Si", "space_group": "P-62m", "lattice_lengths_A": [6.466, 6.466, 3.492], "face": "(11-21)", "cells_in_the_ending": 1, "outer_planes_before_relaxing": "Pd₂Si₂, Pd₃ at 0.6 Å, PdSi at 1.2 Å, Pd₂Si₂ at 2.5 Å", "on_the_relaxed_bare_face": "each element's outermost atom lies at a depth of 0.0 Å for Si and 0.0 Å for Pd", "bare_work_function_eV": 5.08}, "film": {"formula": "Y2BiO2", "space_group": "I4/mmm", "lattice_lengths_A": [3.855, 3.855, 13.401], "face": "(101)", "cells_in_the_ending": 1, "outer_planes_before_relaxing": "O, Y at 0.3 Å, Y at 1.5 Å, O at 1.9 Å", "on_the_relaxed_bare_face": "each element's outermost atom lies at a depth of 0.0 Å for O, 0.5 Å for Y and 2.5 Å for Bi", "note": "The lattice lengths are the unstrained crystal's, and the bare levels the strained film's.", "bare_work_function_eV": 2.05}, "fit": "4 cells of Y₂BiO₂(101) on 2 of Pd₂Si(11-21), with [11-1] along [1-213], in 106.6 Å² and 170 atoms; the film is strained by +3.0% and −3.7% in the plane and +0.6% along its normal", "values": {"work_of_separation_J_per_m2": 1.37, "shortest_distance_across_A": 1.72, "contact_potential_eV": -3.04}, "standard_errors": {"work_of_separation_J_per_m2": 0.04, "contact_potential_eV": 0.79}, "definitions": {"work_of_separation_J_per_m2": "The energy to part the interface into two relaxed slabs, with the film still strained.", "shortest_distance_across_A": "The shortest distance between an atom of the substrate and one of the film.", "contact_potential_eV": "The film's work function less the substrate's, on the bare faces that join.", "standard_errors": "Rough allowances for tied endings, a field in a slab, charge in r²SCAN's bands or a semimetal's gap on the k-mesh. They aren't statistical, and leave out the method's own error."}, "search": ["the learned potential PET-MAD, with D3's dispersion, relaxed 48 placings of 3 pairs of endings, and has a work of separation of 1.48 J/m² for this one", "Pd₂Si ends, before relaxing and in one cell of its face, in Pd₂Si₂, Pd₃ at 0.6 Å, PdSi at 1.2 Å, Pd₂Si₂ at 2.5 Å", "Y₂BiO₂ ends, before relaxing and in one cell of its face, in O, Y at 0.3 Å, Y at 1.5 Å, O at 1.9 Å"], "other_endings": ["in the same DFT with Y₂BiO₂ ending in Y, O at 0.3 Å, Bi at 1.2 Å, O at 2.2 Å, which ranks 0.05 J/m² behind: contact potential −2.54 eV and work of separation 1.43 J/m², with a bare work function of 2.54 eV for Y₂BiO₂ and O–Si nearest across (its joined cell's furthest atom, of Si, moved 1.74 Å; less sure, for a rearranged joined cell)", "in the same DFT with Y₂BiO₂ ending in Bi, O at 0.9 Å, Y at 1.2 Å, Y at 2.5 Å, which ranks 0.09 J/m² behind: contact potential −1.46 eV and work of separation 1.29 J/m², with a bare work function of 3.62 eV for Y₂BiO₂ and O–Si nearest across (its joined cell's furthest atom, of Si, moved 0.76 Å)", "another pair of endings ties with the first, in this ranking or in the potential's alone, so its values could have come first"], "bonding": "shortest distance across 1.72 Å (O–Si, the film's atom first); contacts within 1.17 times their covalent radii and 0.7 Å of both atoms' shortest: O–Si 1.9 per nm² at 1.72–1.73 Å, Y–Pd 9.4 per nm² at 2.88–3.73 Å, Y–Si 1.9 per nm² at 3.32–3.36 Å", "structure": {"cell_A": [[7.348, 0.0, 0.0], [2.371, 14.504, 0.0], [0.0, 0.0, 40.32]], "symbols": "Si Pd Pd Pd Pd Pd Pd Si Si Si Pd Pd Pd Pd Pd Pd Si Si Si Pd Pd Pd Pd Pd Pd Si Si Si Pd Pd Pd Pd Pd Pd Si Si Si Pd Pd Pd Pd Pd Pd Si Si Si Pd Pd Pd Pd Pd Pd Si Si Si Pd Pd Pd Pd Pd Pd Si Si Si Pd Pd Pd Pd Pd Pd Si Si Si Pd Pd Pd Pd Pd Pd Si Si Si Pd Pd Pd Pd Pd Pd Si Si Bi O Y Y O Bi O Y Y O Bi O Y Y O Bi O Y Y O Bi O Y Y O Bi O Y Y O Bi O Y Y O Bi O Y Y O Bi O Y Y O Bi O Y Y O Bi O Y Y O Bi O Y Y O Bi O Y Y O Bi O Y Y O Bi O Y Y O Bi O Y Y O", "substrate_atoms": 90, "positions_from_the_learned_potential_A": [[1.78, 6.55, 7.44], [3.29, 4.77, 7.43], [5.07, 2.7, 7.92], [0.49, 1.67, 7.86], [6.81, 7.05, 7.86], [8.03, 4.5, 8.43], [2.8, 0.05, 8.43], [5.47, 5.14, 8.36], [2.59, 2.69, 8.36], [6.16, 1.41, 9.62], [1.56, 6.81, 9.84], [3.36, 4.68, 10.21], [6.07, 3.8, 10.29], [3.81, 1.87, 10.29], [6.18, 6.57, 10.6], [1.06, 2.21, 10.6], [3.67, 7.22, 10.91], [0.82, 4.8, 10.91], [4.5, 3.35, 12.07], [6.1, 1.47, 12.09], [1.73, 6.62, 12.57], [4.43, 5.73, 12.62], [2.17, 3.81, 12.62], [3.4, 1.25, 13.06], [6.74, 4.09, 13.03], [0.84, 1.88, 13.22], [6.53, 6.73, 13.18], [2.84, 5.31, 14.46], [4.42, 3.45, 14.55], [6.13, 1.28, 14.91], [1.52, 0.46, 15.04], [7.85, 5.85, 14.94], [1.72, 3.27, 15.28], [5.05, 6.13, 15.3], [6.58, 3.79, 15.55], [3.67, 1.48, 15.73], [2.37, 14.42, 16.91], [2.72, 5.29, 17.02], [4.78, 3.42, 17.42], [7.46, 2.26, 17.23], [5.06, 0.46, 17.43], [7.22, 5.14, 17.51], [2.29, 0.55, 17.8], [4.85, 5.92, 17.88], [2.34, 3.0, 17.79], [2.97, 13.81, 7.44], [4.48, 12.02, 7.43], [6.25, 9.95, 7.92], [1.68, 8.92, 7.86], [7.99, 14.3, 7.86], [9.22, 11.75, 8.43], [3.99, 7.3, 8.43], [6.65, 12.39, 8.36], [3.78, 9.94, 8.36], [7.34, 8.66, 9.62], [2.75, 14.07, 9.84], [4.55, 11.94, 10.21], [7.26, 11.05, 10.29], [5.0, 9.12, 10.29], [7.37, 13.82, 10.6], [2.24, 9.47, 10.6], [4.85, 14.48, 10.91], [2.0, 12.05, 10.91], [5.69, 10.6, 12.07], [7.28, 8.72, 12.09], [2.91, 13.87, 12.57], [5.61, 12.98, 12.62], [3.35, 11.06, 12.62], [4.61, 8.53, 13.01], [7.93, 11.36, 13.04], [2.03, 9.14, 13.16], [7.72, 13.97, 13.21], [3.99, 12.59, 14.43], [5.57, 10.77, 14.55], [7.49, 8.75, 14.9], [2.72, 7.65, 14.87], [9.02, 13.02, 15.02], [2.74, 10.43, 15.28], [6.22, 13.41, 15.34], [7.68, 11.12, 15.8], [4.93, 8.68, 15.49], [1.21, 7.2, 16.92], [3.91, 12.46, 16.92], [5.77, 10.48, 17.39], [8.43, 9.5, 17.56], [6.27, 7.73, 17.24], [8.5, 12.33, 17.76], [3.48, 8.04, 17.38], [6.13, 12.96, 17.87], [3.25, 10.35, 17.9], [5.48, 2.51, 32.89], [1.64, 3.44, 32.7], [1.36, 1.32, 32.44], [4.24, 0.25, 31.02], [2.59, 1.72, 30.71], [6.26, 2.75, 29.86], [3.75, 0.08, 28.84], [2.12, 1.55, 28.53], [5.28, 0.57, 27.3], [3.64, 2.06, 27.0], [7.27, 3.04, 26.06], [4.78, 0.4, 25.13], [3.14, 1.89, 24.83], [6.3, 0.91, 23.6], [4.67, 2.39, 23.26], [1.04, 3.43, 22.24], [5.78, 0.72, 21.44], [4.17, 2.19, 21.07], [7.35, 1.27, 19.98], [5.77, 2.71, 19.69], [9.1, 13.39, 32.89], [5.26, 14.32, 32.7], [4.97, 12.2, 32.44], [7.85, 11.12, 31.02], [6.2, 12.6, 30.71], [2.53, 13.63, 29.86], [7.36, 10.96, 28.84], [5.73, 12.43, 28.53], [8.89, 11.45, 27.3], [7.25, 12.94, 27.0], [3.53, 13.92, 26.06], [8.4, 11.28, 25.13], [6.76, 12.76, 24.83], [2.59, 11.79, 23.6], [8.31, 13.25, 23.27], [4.71, 14.16, 22.35], [2.17, 11.64, 21.4], [7.84, 13.09, 21.09], [3.74, 12.41, 20.01], [9.41, 13.66, 19.68], [3.0, 9.76, 32.89], [6.5, 10.69, 32.7], [6.22, 8.57, 32.44], [1.75, 7.5, 31.02], [7.45, 8.97, 30.71], [3.78, 10.0, 29.86], [1.26, 7.33, 28.84], [6.98, 8.8, 28.53], [2.79, 7.83, 27.3], [8.5, 9.31, 27.0], [4.78, 10.29, 26.06], [2.29, 7.65, 25.13], [8.0, 9.14, 24.83], [3.83, 8.17, 23.56], [2.22, 9.63, 23.21], [5.99, 10.48, 22.24], [3.4, 8.0, 21.27], [1.83, 9.54, 21.01], [5.05, 8.51, 19.88], [3.56, 10.22, 19.61], [4.24, 6.13, 32.89], [7.75, 7.07, 32.7], [7.46, 4.94, 32.44], [2.99, 3.87, 31.02], [1.34, 5.34, 30.71], [5.02, 6.38, 29.86], [2.5, 3.7, 28.84], [0.87, 5.18, 28.53], [4.03, 4.2, 27.3], [2.39, 5.69, 27.0], [6.02, 6.67, 26.06], [3.54, 4.02, 25.13], [1.9, 5.51, 24.83], [5.05, 4.54, 23.61], [3.41, 6.03, 23.22], [7.09, 7.23, 22.2], [4.55, 4.35, 21.43], [2.99, 5.84, 21.05], [6.3, 4.7, 20.16], [4.71, 6.23, 19.57]], "relaxed_positions_A": [[1.78, 6.55, 7.44], [3.29, 4.77, 7.43], [5.07, 2.7, 7.92], [0.49, 1.67, 7.86], [6.81, 7.05, 7.86], [8.03, 4.5, 8.43], [2.8, 0.05, 8.43], [5.47, 5.14, 8.36], [2.59, 2.69, 8.36], [6.16, 1.41, 9.62], [1.56, 6.81, 9.84], [3.36, 4.68, 10.21], [6.07, 3.8, 10.29], [3.81, 1.87, 10.29], [6.18, 6.57, 10.6], [1.06, 2.21, 10.6], [3.67, 7.22, 10.91], [0.82, 4.8, 10.91], [4.5, 3.35, 12.07], [6.1, 1.47, 12.09], [1.73, 6.62, 12.57], [4.43, 5.73, 12.62], [2.17, 3.81, 12.62], [3.41, 1.27, 13.09], [6.74, 4.04, 13.07], [0.84, 1.87, 13.22], [6.53, 6.73, 13.17], [2.82, 5.34, 14.43], [4.39, 3.51, 14.56], [6.15, 1.35, 14.93], [1.52, 0.47, 15.07], [7.84, 5.84, 14.92], [1.68, 3.28, 15.26], [5.05, 6.24, 15.27], [6.55, 3.81, 15.58], [3.65, 1.51, 15.7], [2.35, 14.47, 16.96], [2.7, 5.3, 16.94], [4.78, 3.43, 17.42], [7.46, 2.34, 17.28], [5.02, 0.53, 17.38], [7.1, 5.22, 17.47], [2.24, 0.58, 17.86], [4.8, 5.94, 17.9], [2.37, 3.0, 17.7], [2.97, 13.81, 7.44], [4.48, 12.02, 7.43], [6.25, 9.95, 7.92], [1.68, 8.92, 7.86], [7.99, 14.3, 7.86], [9.22, 11.75, 8.43], [3.99, 7.3, 8.43], [6.65, 12.39, 8.36], [3.78, 9.94, 8.36], [7.34, 8.66, 9.62], [2.75, 14.07, 9.84], [4.55, 11.94, 10.21], [7.26, 11.05, 10.29], [5.0, 9.12, 10.29], [7.37, 13.82, 10.6], [2.24, 9.47, 10.6], [4.85, 14.48, 10.91], [2.0, 12.05, 10.91], [5.69, 10.6, 12.07], [7.28, 8.72, 12.09], [2.91, 13.87, 12.57], [5.61, 12.98, 12.62], [3.35, 11.06, 12.62], [4.63, 8.54, 13.05], [7.92, 11.34, 13.08], [2.01, 9.16, 13.15], [7.71, 13.99, 13.22], [3.98, 12.6, 14.44], [5.56, 10.78, 14.57], [7.43, 8.72, 14.91], [2.68, 7.69, 14.87], [9.01, 13.07, 15.04], [2.75, 10.47, 15.27], [6.21, 13.42, 15.32], [7.68, 11.16, 15.77], [4.86, 8.74, 15.55], [1.16, 7.23, 16.93], [3.9, 12.49, 16.95], [5.88, 10.62, 17.45], [8.5, 9.58, 17.45], [6.23, 7.83, 17.29], [8.44, 12.4, 17.74], [3.46, 7.99, 17.39], [6.1, 13.04, 17.84], [3.37, 10.32, 17.88], [5.49, 2.49, 32.98], [1.64, 3.42, 32.79], [1.36, 1.3, 32.52], [4.24, 0.23, 31.11], [2.59, 1.7, 30.79], [6.27, 2.74, 29.95], [3.75, 0.06, 28.92], [2.12, 1.53, 28.61], [5.28, 0.56, 27.38], [3.64, 2.04, 27.08], [7.27, 3.02, 26.15], [4.78, 0.38, 25.22], [3.14, 1.87, 24.92], [6.28, 0.89, 23.67], [4.66, 2.37, 23.34], [0.98, 3.49, 22.3], [5.75, 0.69, 21.51], [4.14, 2.16, 21.17], [7.32, 1.25, 20.06], [5.73, 2.67, 19.76], [9.1, 13.37, 32.98], [5.26, 14.3, 32.79], [4.98, 12.18, 32.52], [7.85, 11.11, 31.11], [6.2, 12.58, 30.79], [2.53, 13.61, 29.95], [7.36, 10.94, 28.92], [5.73, 12.41, 28.61], [8.89, 11.44, 27.38], [7.25, 12.92, 27.08], [3.53, 13.9, 26.15], [8.4, 11.26, 25.22], [6.76, 12.75, 24.92], [2.57, 11.79, 23.68], [8.29, 13.23, 23.34], [4.69, 14.16, 22.42], [2.17, 11.62, 21.47], [7.83, 13.06, 21.17], [3.72, 12.4, 20.07], [9.38, 13.63, 19.74], [3.0, 9.74, 32.98], [6.5, 10.68, 32.79], [6.22, 8.55, 32.52], [1.75, 7.48, 31.11], [7.45, 8.95, 30.79], [3.78, 9.99, 29.95], [1.26, 7.31, 28.92], [6.98, 8.78, 28.61], [2.79, 7.81, 27.38], [8.5, 9.3, 27.08], [4.78, 10.28, 26.15], [2.29, 7.63, 25.22], [8.0, 9.12, 24.92], [3.82, 8.16, 23.64], [2.23, 9.62, 23.29], [6.06, 10.36, 22.28], [3.37, 7.98, 21.33], [1.82, 9.52, 21.11], [5.01, 8.47, 19.95], [3.52, 10.2, 19.6], [4.24, 6.12, 32.98], [7.75, 7.05, 32.79], [7.46, 4.93, 32.52], [2.99, 3.86, 31.11], [1.34, 5.33, 30.79], [5.02, 6.36, 29.95], [2.5, 3.69, 28.92], [0.88, 5.16, 28.61], [4.03, 4.18, 27.38], [2.39, 5.67, 27.08], [6.02, 6.65, 26.15], [3.54, 4.01, 25.22], [1.9, 5.5, 24.92], [5.05, 4.52, 23.68], [3.42, 6.02, 23.3], [7.11, 7.18, 22.22], [4.53, 4.33, 21.5], [2.98, 5.82, 21.17], [6.25, 4.68, 20.17], [4.63, 6.2, 19.6]], "largest_force_eV_per_A": 0.037}, "run_times": ["structure search with the learned potential PET-MAD and D3 (170 atoms): 379 s on 16 vCPUs (AMD EPYC).", "r²SCAN+rVV10 relaxation of a slab in our DFT code, 7 runs (80 to 170 atoms): 83 to 909 s each on 16 vCPUs (AMD EPYC, Intel Xeon).", "r²SCAN+rVV10 single point of a slab in our DFT code, 7 runs (80 to 170 atoms): 67 to 856 s each on 16 vCPUs (AMD EPYC, Intel Xeon)."]}